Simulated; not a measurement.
{"material": "amorphous Si₅₀Al₂₅Ti₂₅ oxide", "nominal_atomic_percent": {"Al": 8.7, "O": 65.22, "Si": 17.39, "Ti": 8.7}, "how_its_cells_were_made": "The learned potential PET-MAD-S 1.6 cooled 6 melts of about 100 atoms (starting temperature 3700 to 4200 K) at 81 to 93 K/ps, with its pressure corrected to DFT's, to 45% of their starting temperature, and then to 300 K in a few ps. VASP, in r²SCAN+rVV10 without spin, then relaxed each glass's atoms and volume at 0 K. Springs kept the hot anions from pairing. So fast a quench leaves more disorder than a real glass has, and the composition may really crystallise or unmix.", "cell": "Number 3 of 6. One cell's values scatter about the glass's.", "atoms_in_the_cell": {"Al": 8, "O": 64, "Si": 17, "Ti": 9}, "structure": {"method": "A learned potential's quench, last relaxed in r²SCAN+rVV10 by our DFT code.", "cubic_cell_side_angstrom": 10.933, "positions_angstrom": {"Al": [[3.57, 5.83, 3.43], [5.99, 7.82, 8.26], [0.5, 5.35, 3.06], [4.09, 4.87, 0.57], [6.62, 5.45, 10.05], [4.27, 7.96, 2.11], [10.9, 7.86, 1.55], [1.78, 8.16, 4.07]], "O": [[9.94, 0.88, 2.47], [3.59, 1.19, 0.82], [2.03, 0.45, 7.39], [4.63, 6.92, 7.66], [9.13, 0.46, 10.87], [7.14, 6.52, 8.78], [5.44, 8.43, 9.77], [7.33, 5.99, 0.55], [2.76, 8.63, 9.45], [5.52, 3.9, 1.04], [0.93, 7.17, 2.85], [8.58, 7.98, 4.71], [4.66, 10.41, 3.0], [8.87, 3.1, 0.44], [0.55, 7.96, 10.87], [0.26, 5.24, 1.28], [10.09, 5.71, 4.2], [10.69, 10.65, 4.6], [7.42, 10.53, 2.58], [10.56, 9.61, 2.02], [4.83, 4.3, 7.67], [3.72, 9.03, 0.87], [7.16, 8.35, 7.06], [1.15, 7.58, 5.62], [6.23, 0.98, 4.41], [6.94, 3.76, 4.92], [0.48, 4.36, 9.61], [6.31, 9.31, 4.73], [6.91, 6.11, 5.87], [1.78, 9.8, 3.35], [2.65, 5.4, 8.69], [8.32, 4.44, 7.54], [1.78, 2.24, 5.41], [3.95, 6.19, 1.71], [8.43, 10.28, 5.9], [0.29, 2.7, 0.65], [1.39, 1.12, 2.77], [3.54, 2.14, 3.3], [4.83, 5.52, 9.97], [4.07, 1.95, 6.78], [0.52, 1.27, 9.39], [1.92, 3.05, 7.84], [0.45, 9.71, 8.86], [0.87, 7.3, 8.3], [0.72, 5.19, 6.94], [8.26, 8.86, 0.54], [8.95, 2.23, 8.72], [9.72, 6.93, 6.86], [4.97, 5.27, 4.19], [9.06, 1.75, 5.16], [2.55, 4.12, 0.41], [2.17, 4.76, 3.61], [3.43, 7.61, 3.69], [10.4, 0.5, 7.09], [7.86, 2.67, 2.55], [6.55, 2.35, 7.64], [7.51, 5.94, 3.41], [7.04, 3.77, 9.75], [4.38, 10.71, 9.78], [4.49, 2.33, 9.4], [6.18, 1.36, 0.22], [6.01, 8.04, 2.2], [9.29, 7.29, 2.28], [0.07, 3.46, 3.22]], "Si": [[7.61, 8.94, 5.62], [1.38, 4.51, 8.25], [6.16, 10.48, 3.62], [4.66, 1.17, 10.52], [4.08, 9.17, 10.23], [6.5, 5.27, 4.56], [8.94, 6.7, 3.79], [0.42, 6.81, 6.83], [7.74, 3.19, 8.37], [4.2, 5.6, 8.41], [0.95, 4.18, 0.26], [2.45, 1.9, 6.85], [4.98, 2.7, 7.88], [0.36, 10.73, 3.09], [1.16, 8.38, 9.45], [0.62, 0.21, 8.18], [9.67, 0.33, 5.69]], "Ti": [[1.89, 2.79, 3.73], [8.82, 10.35, 1.36], [7.51, 2.21, 4.32], [8.11, 6.2, 7.2], [6.96, 2.91, 0.77], [3.25, 0.55, 2.47], [9.84, 2.64, 2.07], [9.96, 1.91, 10.18], [7.5, 7.46, 1.47]]}}, "density": {"method": "The volume that VASP's r²SCAN+rVV10 gave after the learned potential's quench.", "known_error": "It was 4% from the measured density (root mean square) in 45 oxide glasses and dense films.", "g_per_cm3": 2.73}, "thermal_conductivity": {"method": "Calculated by the harmonic theory of Allen and Feldman, in r²SCAN+rVV10 without spin, by our plane-wave PAW DFT code. That relaxed the cell's atoms again at its volume, to 0.003 eV/Å, and found its force constants by perturbation theory, at 500 eV and Γ. They were interpolated to 4×4×4 wavevectors, with the long-ranged forces of the Born charges. A mode's diffusivity sums its couplings to the others by the heat flux, and we gave that sum's delta function a Gaussian's standard deviation of 1.5 meV, which is four spacings of the lower half of the modes. The modes have Bose–Einstein statistics, and the structure is frozen at every temperature. Anharmonicity, the long free paths of sound waves, any electrons' heat and a film's interfaces are left out.", "known_error": "It usually reads low, and it failed its check on films. For about 55 bulk oxide glasses at room temperature, it gave a median 0.8 of the measured value, and 0.65 to 1.1 for eight in ten. About a quarter of those were measured as diffusivities, which we multiplied by our own heat capacities. For 19 oxide and nitride films the median was 0.8 too, but that range was 0.5 to 1.6, and it predicted the changes between one laboratory's films no better than assuming none. In–Zn and In–Ga–Zn oxides read 0.45 to 0.75, and no oxide of Hf or Zr could be checked. Other temperatures are nearly unchecked, and the cold values can be much lower still, as Si₃N₄'s was at 100 K.", "at_300_k_w_per_m_k": 0.944, "along_x_y_and_z_at_300_k_w_per_m_k": [0.928, 0.945, 0.959], "by_temperature_w_per_m_k": {"100 K": 0.445, "150 K": 0.635, "200 K": 0.771, "250 K": 0.87, "300 K": 0.944, "400 K": 1.04, "500 K": 1.1, "600 K": 1.14}}, "dielectric_response": {"method": "Perturbation theory in r²SCAN+rVV10 by our DFT code, on a shifted 2×2×2 mesh, with the ions' part from the harmonic modes at Γ. One soft mode can dominate that part in a cell.", "known_error": "These weren't themselves checked against measurements. In 356 oxide cells both constants were a median 2% above those of a method in VASP, whose static constant erred by about 25% against measured oxides. That one was 1.6 to 1.8 times too high for five of nine films with much La or Zr, and only 0.4 to 0.6 of the four highest measured constants, those of Nb₂O₅, SrTa₂O₆, LaLuO₃ and a bismuth borate.", "electronic_dielectric_constant": 2.85, "static_dielectric_constant": 7.08, "mean_born_charges_e": {"Al": 2.91, "O": -1.86, "Si": 3.49, "Ti": 4.01}}, "run_times": ["r²SCAN+rVV10 relaxation, perturbation theory with a field and Allen–Feldman sums in our DFT code (98 atoms): 514 s on 16 vCPUs (AMD EPYC)."]}